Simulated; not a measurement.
{"formula": "Fe5Al3B2", "space_group": "P4/mbm", "property": "orbital make-up of the electronic states", "method": {"name": "r²SCAN, with Löwdin's projections of the states", "program": "our DFT code", "known_error": "In our tests on 61 crystals, our DFT code and VASP agreed within 0.05 eV on a centre and 1 point on a share nine times in ten, but another choice of orbitals often changes a share by 10 to 60% of itself, and typically moves a centre by 0.1 eV, or by 0.3 for an early metal's d and 0.7 for a metal's p."}, "notes": ["Our DFT code projects the states on free atoms' orbitals, made orthogonal by Löwdin's method, and our own script averages over energy, so counts and shares are approximate.", "A shell's centre is the mean energy of the middle 80% of its filled states, over all its element's atoms, and its marks are the means around their 10% and 90% points. Its count includes its share of the bonds, so a formally empty shell has one too.", "Energies are from the Fermi level, and states are counted down to −12 eV, or −17 for Al 3p and B 2p. A shell may have gaps between its marks, so its centre is a mean and needn't be a level. Weight in a distant band can pull a mark far out, and the centre too.", "Densities of states are of both spins, and are converged to about 5%, except beside narrow peaks and in dips. Those at the Fermi level are averaged over about 0.1 eV, so beside a steep edge they take in its tail.", "The rest of the states lies in shells that aren't named, such as most elements' outer s, or in no orbital, as between the atoms. Most metals' empty p shells aren't projected on, so their neighbours' counts and shares take in part of that weight.", "The remaining notes are on the crystal's structure and ground state.", "r²SCAN puts the magnetic metals Cr, Fe and Co too low in energy beside many of their compounds, so one that has been made can seem unstable, most of all where that element is among its competing phases.", "r²SCAN can give a metal moments that are too large, or that the real one lacks, and can choose the wrong order."], "structure": {"cell": {"a": 8.658, "c": 2.866}, "sites": [["Fe", "2c", 0, 0.5, 0.5], ["Fe", "8j", 0.0664, 0.2182, 0.5], ["Al", "2a", 0, 0, 0], ["Al", "4g", 0.1773, 0.6773, 0], ["B", "4g", 0.3761, 0.8761, 0]], "relaxed_in": "r²SCAN", "starting_structure": "a calculated one from the Alexandria database"}, "values": {"filled_shells": {"Fe 3d": {"electrons_per_atom": 6.9, "centre_eV": -2.66, "lower_mark_eV": -5.2, "upper_mark_eV": -0.8}, "Al 3p": {"electrons_per_atom": 2.3, "centre_eV": -4.47, "lower_mark_eV": -8.9, "upper_mark_eV": -1.2}, "B 2p": {"electrons_per_atom": 2.7, "centre_eV": -4.76, "lower_mark_eV": -7.9, "upper_mark_eV": -2.0}}, "states_at_the_fermi_level_per_eV_per_atom": 0.43, "mean_states_per_eV_per_atom_in_ranges_from_the_fermi_level": {"−1.5 to 0 eV": 0.61, "−0.3 to 0 eV": 0.4, "0 to 0.3 eV": 0.5, "0 to 1.5 eV": 0.62}, "shares_at_the_fermi_level_percent": {"Fe 3d": 80, "Al 3p": 11, "B 2p": 3, "the rest": 6}, "states_at_the_fermi_level_per_eV_per_atom_of_its_element": {"Fe 3d": 0.7, "Al 3p": 0.16, "B 2p": 0.062}}, "ground_state": {"method": "r²SCAN", "program": "our DFT code", "energy_above_hull_meV_per_atom": 114, "magnetic_order": "antiferromagnetic"}, "notes_on_the_results": {"notes": ["Within 1.5 eV of the Fermi level the density of states, per eV and atom and averaged over about 0.1 eV, is highest (0.95) at +0.80 eV. It stays above half of that from +0.43 to +1.28 eV. Within 1.5 eV of the Fermi level it is lowest (0.38) at the upper end of that range."]}, "run_times": {"this_property": ["Our DFT code, r²SCAN single point with density of states (40 atoms, 96 k-points, 768-point k-mesh for the density of states, spin-polarised): 3.7 min on 16 vCPUs (AMD EPYC)."]}}